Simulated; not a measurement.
{"reaction": "TeMe(CF3) → TeMe + CF3", "what": "Loss of CF3 from methyl(trifluoromethyl)tellurium as a radical, in the gas", "ligands": {"Me": "methyl", "CF3": "trifluoromethyl"}, "about": "Each species is calculated as one uncharged molecule in vacuum, in its lowest form found, whatever its form in a real solid, liquid or vapour. Molecules are chosen to fill series, and some have never been made.", "series": ["Loss of CF3 from MMe(CF3) as a radical, in the gas", "Loss of X from TeMeX as a radical, in the gas", "Loss of CF3 from Te(CF3)Z as a radical, in the gas"], "method": {"program": "The DFT code, in Gaussian basis sets, with all electrons and scalar relativity (X2C).", "structures": "Shapes, conformers and spins were searched with the learned potential OrbMol-v2. The lowest few of each spin were then relaxed in PBE0-D3(BJ), which also gave the harmonic vibrations. That used x2c-TZVPPall on C and H, and the energies' basis on other atoms.", "energies": "Single points on those structures, each with a search for lower electronic states, in x2c-TZVPPall (quadruple zeta from K on) with added diffuse functions, and with no counterpoise correction. Open shells are unrestricted, and so is a singlet where that lowers it. Each species has the spin that is lowest in ωB97M-V, which is the main method. ωB97M(2) is a double hybrid.", "CCSD(T)": "On restricted Hartree–Fock orbitals, in x2c-TZVPPall, plus MP2's change on going to x2c-QZVPPall with added diffuse functions. Hf to Hg instead have cc-pwCVTZ-PP and cc-pwCVQZ-PP, with core potentials. The valence is correlated, with any shells just under it, and the rest is frozen. It isn't extrapolated to a complete basis.", "thermal_terms": "An ideal gas at 1 bar, of rigid rotors with PBE0-D3(BJ)'s unscaled harmonic vibrations. The entropy of modes under about 100 cm⁻¹ is damped by Grimme's formula. Only one conformer counts, so entropies and free energies of floppy molecules are rough. All the methods share these terms, and the spin–orbit shift.", "charges_and_bond_orders": "Intrinsic charges and spin populations come from the DFT code's own form of intrinsic atomic orbitals, and bond orders are Wiberg–Mayer indices in similar orbitals.", "spin_orbit_coupling": "Its shift is that of self-consistent two-component PBE0, in a triple-zeta basis with spin–orbit core potentials on heavy atoms. A light degenerate radical has its first-order lowering instead, and a free F, Cl or Br atom has its hydride's shift plus that lowering (an atom's from the DFT code's built-in PBE atom)."}, "check_against_measurements": "On 36 measured main-group bond enthalpies (nearly all to H, halogens or alkyls, and none of them to Ga or In), ωB97M-V is off by a mean of 10 kJ/mol (3.1%), and passes the marks that were set beforehand. Its changes between like molecules are 18% off, and 40 of the 40 clear ones have the right sign. The other methods' mean errors are PBE0-D3(BJ) 4.7% on 39, r²SCAN-D4 5.4% on 39, ωB97M(2) 3.3%, CCSD(T) 3.3% on 38. Cases that the two ωB97M functionals were probably fitted to don't count for those.", "check_of_the_search": "Of 139 random reactions that were searched again, with 2.5 times the effort and other random starts, 0 of 263 species and 2 of 32 saddles came out over 4 kJ/mol lower. The largest fall in a barrier was 41 kJ/mol (13%). The reaction enthalpies moved by a mean of 0.1 kJ/mol (0.04%). That leaves out 1 whose repeat hadn't ended.", "doubts": ["TeMe has a degenerate ground state, whose spin–orbit lowering (about 22 kJ/mol to first order) is treated only roughly, and may be missed in part or wholly. Every method shares that error."], "products_less_reactants": {"enthalpy_at_298_K_kJ_per_mol": {"ωB97M-V": 220.0, "PBE0-D3(BJ)": 208.1, "r²SCAN-D4": 202.9, "ωB97M(2)": 223.3, "CCSD(T)": 219.8}, "agreement": "The 5 values agree on its sign. They span 20 kJ/mol, or 9% of ωB97M-V's.", "its_parts_kJ_per_mol": {"ωB97M-V electronic energy": 251.6, "spin–orbit shift": -23.1, "PBE0-D3(BJ) zero-point energy": -9.3, "heating to 298 K": 0.9}, "PBE0-D3(BJ)_entropy_at_298_K_J_per_mol_K": 160, "ωB97M-V_Gibbs_energy_at_1_bar_kJ_per_mol": {"298 K": 172, "500 K": 139, "700 K": 106}, "D3(BJ)_dispersion's_part_of_PBE0's_value_kJ_per_mol": 7.5}, "the_broken_bond_in_PBE0-D3(BJ)": {"ligand": "CF3", "distances_Å": {"Te–C": 2.167}, "bond_order": 0.91, "relaxed_force_constant_N_per_m": 212, "ligand's_intrinsic_charge_e": -0.2, "ligand's_Bader_charge_e": -0.35, "electronic_energy_to_part_the_unrelaxed_fragments_kJ_per_mol": 254, "their_relaxation_afterwards_kJ_per_mol": {"the rest": 0, "the ligand": -14}}, "ceilings_on_the_rate": {"method": "A rough ceiling, as no path was searched: the equilibrium constant, times the rate at which the two products would rejoin if every collision of hard spheres 5 Å across did so, and at most kT/h. A barrier to rejoining, a change of spin or the need to line up makes the real rate lower, perhaps by powers of ten. It's the forward rate alone, in the high-pressure limit, so a small molecule at a reactor's pressure can be far slower, and a surface far faster. The rates aren't checked against measurements, and an error of 10 kJ/mol changes one 8-fold at 300 °C. The methods share their entropies, whose error can be tenfold too, and isn't in the spread.", "200 °C": {"log10_of_the_rate_per_s": {"ωB97M-V": -6.1, "PBE0-D3(BJ)": -4.7, "r²SCAN-D4": -4.2, "ωB97M(2)": -6.4, "CCSD(T)": -6.0}, "spread_across_methods_in_powers_of_ten": 2.3, "in_ωB97M-V": {"set_by": "the products' parting", "ΔH_kJ_per_mol": 218, "log10_of_the_prefactor_of_exp(−ΔH/RT)_per_s": 18.0}}, "300 °C": {"log10_of_the_rate_per_s": {"ωB97M-V": -1.8, "PBE0-D3(BJ)": -0.8, "r²SCAN-D4": -0.3, "ωB97M(2)": -2.1, "CCSD(T)": -1.8}, "spread_across_methods_in_powers_of_ten": 1.9, "in_ωB97M-V": {"set_by": "the products' parting", "ΔH_kJ_per_mol": 217, "log10_of_the_prefactor_of_exp(−ΔH/RT)_per_s": 17.9}}, "400 °C": {"log10_of_the_rate_per_s": {"ωB97M-V": 1.1, "PBE0-D3(BJ)": 2.0, "r²SCAN-D4": 2.4, "ωB97M(2)": 0.9, "CCSD(T)": 1.1}, "spread_across_methods_in_powers_of_ten": 1.6, "in_ωB97M-V": {"set_by": "the products' parting", "ΔH_kJ_per_mol": 215, "log10_of_the_prefactor_of_exp(−ΔH/RT)_per_s": 17.8}}}, "species": [{"species": "TeMe(CF3)", "name": "methyl(trifluoromethyl)tellurium", "formula": "C2H3F3Te", "spin": "singlet", "starts_relaxed": {"by the learned potential": 16, "by DFT, until clearly higher": 2}, "in_PBE0-D3(BJ)": {"bonds_to_the_centre": [{"ligand": "Me", "count": 1, "distances_Å": {"Te–C": 2.133}, "bond_order": 1.0, "relaxed_force_constant_N_per_m": 222, "ligand's_intrinsic_charge_e": -0.11}, {"ligand": "CF3", "count": 1, "distances_Å": {"Te–C": 2.167}, "bond_order": 0.91, "relaxed_force_constant_N_per_m": 212, "ligand's_intrinsic_charge_e": -0.2}], "angles_degrees": {"C–Te–C": [92]}, "centre's_charge_e": {"intrinsic": 0.31, "Bader": 0.52}, "dipole_moment_D": 2.32, "highest_filled_level_eV": -6.56, "orbital_gap_eV": 5.2, "zero_point_energy_kJ_per_mol": 132.7, "entropy_at_298_K_J_per_mol_K": 367, "strongest_harmonic_infrared_bands_[cm⁻¹,km/mol]": [[741, 16], [855, 20], [1114, 440], [1148, 209], [1165, 209]], "atoms_Å": "Te 0.000 0.000 0.000; C 1.906 0.439 0.851; H 2.371 -0.482 1.193; H 2.504 0.883 0.057; H 1.786 1.148 1.665; F -2.007 -1.218 1.705; C -0.745 -0.809 1.867; F -0.029 -1.856 2.292; F -0.732 0.091 2.856"}}, {"species": "TeMe", "name": "methyltellurium", "formula": "CH3Te", "spin": "doublet", "⟨S²⟩_in_ωB97M-V": 0.753, "starts_relaxed": {"by the learned potential": 16, "by DFT, until clearly higher": 3}, "in_PBE0-D3(BJ)": {"bonds_to_the_centre": [{"ligand": "Me", "count": 1, "distances_Å": {"Te–C": 2.135}, "bond_order": 1.03, "relaxed_force_constant_N_per_m": 219, "ligand's_intrinsic_charge_e": -0.12}], "centre's_charge_e": {"intrinsic": 0.12, "Bader": 0.19}, "centre's_intrinsic_spin_population": 1.0, "dipole_moment_D": 1.29, "highest_filled_level_eV": -5.91, "orbital_gap_eV": 2.19, "zero_point_energy_kJ_per_mol": 91.1, "entropy_at_298_K_J_per_mol_K": 263, "strongest_harmonic_infrared_bands_[cm⁻¹,km/mol]": [[441, 16], [544, 4], [1250, 7], [1456, 10], [3070, 5]], "atoms_Å": "Te 0.000 0.000 0.000; C -0.967 1.304 1.387; H -1.546 2.053 0.854; H -0.231 1.764 2.041; H -1.639 0.683 1.980"}}, {"species": "CF3", "name": "trifluoromethyl radical", "formula": "CF3", "smiles": "F[C](F)F", "spin": "doublet", "⟨S²⟩_in_ωB97M-V": 0.752}], "run_times": ["search over shapes, conformers and spins, with the learned potential OrbMol-v2, 3 runs (4 to 9 atoms): 13 to 28 s each on 4 vCPUs (AMD EPYC).", "PBE0-D3(BJ) relaxations and vibrations, in the DFT code, 3 runs (4 to 9 atoms): 25 to 206 s each on 4 vCPUs (AMD EPYC).", "single points in four functionals, with PBE0's charges and bond orders, in the DFT code, 3 runs (4 to 9 atoms): 10 to 157 s each on 4 vCPUs (AMD EPYC).", "PBE0 single points without and with spin–orbit coupling, in the DFT code, 3 runs (4 to 9 atoms): 5 to 15 s each on 4 vCPUs (AMD EPYC).", "CCSD(T) in a triple-zeta basis, and MP2 in a quadruple-zeta one, in the DFT code (9 atoms): 69 s on 16 vCPUs (AMD EPYC).", "CCSD(T) in a triple-zeta basis, and MP2 in a quadruple-zeta one, in the DFT code (5 atoms): 40 s on 8 vCPUs (AMD EPYC).", "CCSD(T) in a triple-zeta basis, and MP2 in a quadruple-zeta one, in the DFT code (4 atoms): 17 s on 4 vCPUs (AMD EPYC).", "PBE0-D3(BJ) single points of the two unrelaxed fragments, in the DFT code (5 atoms): 11 s on 4 vCPUs (AMD EPYC)."]}